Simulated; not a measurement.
{"formula": "Ag2ZnSiS4", "space_group": "Pmn2_1", "property": "spontaneous polarisation and its reversal", "method": {"name": "r²SCAN, by the Berry phase along a path from a relaxed non-polar structure, at 0 K", "program": "The DFT code, with our own scripts for that structure, the path, the branch and the barrier", "known_error": "No measurement tests this route's polarisation, but those of 22 ferroelectric phases were typically 28% from the measured ones in our tests."}, "notes": ["The polarisation by this route is the change from the reference, a non-polar structure halfway to the reversed crystal, on the one branch that the Berry phase follows over 11 points of a path from there to the crystal, which are interpolated and not relaxed. It is the charge that this route carries, and one that moves other atoms, or turns whole molecules, can give another size or the opposite sign.", "The reference was relaxed with its symmetry held, and is given with its own axes, origin and order of sites.", "The shifts of the crystal's sites run from the reference to the crystal, and are measured from the mean of the S atoms.", "The reference is the top of the path. Another route could be easier.", "The ideal field comes from the path's steepest slope of the energy against the polarisation, with the whole crystal turning over at once. Real crystals switch at far lower fields, by moving the walls between domains, if they don't break down first.", "Of three far references that were found, DFT was given only the one that a learned potential, PET-OMat, chose after relaxing each itself. No value here is the potential's.", "The remaining notes are on the crystal's structure and ground state.", "r²SCAN puts Cu's and Ag's filled d levels too high, so such a compound's gap is typically 0.6 to 1.1 eV too narrow, and can close."], "caution": "Some of these results are doubtful; see the notes after them.", "values": {"spontaneous_polarisation_μC_per_cm2": null, "switching_barrier_upper_bound_meV_per_atom": 249, "polar_well_depth_upper_bound_meV_per_atom": 249, "ideal_switching_field_upper_bound_MV_per_cm": 64.2, "polarisation_by_this_route_μC_per_cm2": 63.2, "its_components_along_the_axes_μC_per_cm2": {"c": 63.2}, "quanta_between_branches_μC_per_cm2": {"c": 31.1}, "shifts_along_the_polarisation_Å": {"Ag": 0.9, "Zn": 0.78, "Si": 0.8, "S1": -0.1, "S2": -0.29, "S3": 0.19}, "reference_band_gap_eV": 0.45, "reference_energy_above_the_crystal_meV_per_atom": 249, "reference_structure": {"space_group": "Pmmn", "origin_choice": 2, "cell": {"a": 5.469, "b": 7.403, "c": 7.869}, "sites": [["Ag", "4e", 0.25, 0.5308, 0.1396], ["Zn", "2a", 0.25, 0.25, 0.6209], ["Si", "2b", 0.25, 0.75, 0.6724], ["S", "2a", 0.25, 0.25, 0.3356], ["S", "2b", 0.25, 0.75, 0.409], ["S", "4e", 0.25, 0.5022, 0.815]]}}, "structure": {"cell": {"a": 7.321, "b": 7.045, "c": 6.444}, "sites": [["Ag", "4b", 0.2395, 0.1662, 0], ["Zn", "2a", 0, 0.3614, 0.4809], ["Si", "2a", 0, 0.6637, 0.9849], ["S", "2a", 0, 0.3909, 0.8452], ["S", "2a", 0, 0.6522, 0.3152], ["S", "4b", 0.2387, 0.8196, 0.8904]], "relaxed_in": "r²SCAN", "starting_structure": "a calculated one from the Open Quantum Materials Database"}, "ground_state": {"method": "r²SCAN", "program": "dft", "energy_above_hull_meV_per_atom": 14, "magnetic_order": "none"}, "notes_on_the_results": {"notes": ["The polarisation is given as this route's and not as the crystal's, since the route breaks covalent bonds of S and Si, and so doesn't show that a field could reverse the crystal.", "The path has a gap at every point that was calculated.", "The search went on to far references, which take a large shear, or a shift of over 1.2 Å for some atom or 0.56 Å as a root mean square. Their paths' values are printed only for comparison, since a real crystal may well not switch by so long a route.", "A far one, in space group Pmna, lies 291 meV per atom above the crystal. Its unrelaxed path's barrier is 291 meV per atom, and it carries 29.9 μC/cm².", "The remaining notes are on the crystal's structure and ground state.", "The crystal lies 14 meV per atom above another structure of this formula, one from the Materials Project in space group Pc."]}, "run_times": {"this_property": ["r²SCAN relaxation, 2 runs (16 atoms, 36 k-points, 12 steps): 29 to 37 s each on 4 vCPUs (AMD EPYC).", "r²SCAN relaxation, 2 runs (16 atoms, 72 k-points, 3 steps): 8 s each on 16 vCPUs (AMD EPYC).", "r²SCAN single point, 2 runs (16 atoms): 17 s (120 k-points) and 19 s (128 k-points) on 4 vCPUs (AMD EPYC).", "r²SCAN single point with band energies, 2 runs (16 atoms): 12 s (96 k-points, bands at 114 k-points) and 14 s (72 k-points, bands at 103 k-points) on 16 vCPUs (AMD EPYC).", "r²SCAN single point with band energies, 3 runs (16 atoms): from 13 s (96 k-points, bands at 4 k-points) to 18 s (72 k-points, bands at 28 k-points) on 4 vCPUs (AMD EPYC), summing to 48 s.", "r²SCAN single point with Berry-phase polarisation, 23 runs (16 atoms, 150 k-points): 70 s to 2.0 min each on 4 vCPUs (AMD EPYC), summing to 39 min.", "The learned potential PET-OMat, screening of polarisation-switching paths (16 atoms, 3 paths): 23 s on 4 vCPUs (AMD EPYC).", "Together these used 3.0 vCPU-hours."]}}